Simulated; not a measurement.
{"formula": "HfSe2", "space_group": "P-3m1", "property": "relaxed structure and formation energy", "method": {"name": "r²SCAN+rVV10", "program": "dft", "known_error": "On layered crystals in our tests, it missed measured formation enthalpies by 0.08 eV per atom and volumes by 1.9% on average. Its competing phases and elements may have used one too. Put on one zero, their energies agreed within 0.13 meV per atom in nine of ten, but about one magnetic run in fifty ended in another state."}, "notes": ["A learned potential took the relaxation's first steps, and DFT finished it. No distortion of lower symmetry was looked for, except any that an order of spins or orbitals brings, so the crystal may be unstable against one.", "The values with spin–orbit coupling rest on a further run, with no atom moved. All the others leave it out.", "The hull is built from a list of measured and predicted phases of these elements, in the same method. Most of those were relaxed by a learned potential and then loosely by DFT, which in a few left the potential's cell as it was.", "In our tests the cohesive energies of 22 transition metals missed by 0.4 eV per atom on average, and a compound carries its elements' errors in proportion.", "The formation energy is relative to hcp Hf and trigonal Se.", "Our list of phases has no other structure of this formula, so none was compared.", "With spin–orbit coupling a gap in r²SCAN+rVV10 is usually too narrow, so it needn't be nearer the real one than the gap without."], "caution": "Some of these results are doubtful; see the notes after them.", "structure": {"cell": {"a": 3.752, "c": 6.207}, "sites": [["Hf", "1a", 0, 0, 0], ["Se", "2d", "1/3", "2/3", 0.2511]], "relaxed_in": "r²SCAN+rVV10", "before_relaxation": {"source": "a calculated one from the Materials Project", "space_group": "P-3m1", "cell": {"a": 3.766, "c": 6.41}, "sites": [["Hf", "1a", 0, 0, 0], ["Se", "2d", "1/3", "2/3", 0.2415]]}}, "values": {"formation_energy_eV_per_atom": -1.545, "energy_above_hull_meV_per_atom": 0, "cohesive_energy_eV_per_atom": 5.58, "band_gap_eV": 0.79, "gap_is_direct": false, "least_direct_gap_eV": 1.76, "density_g_per_cm3": 7.38, "volume_Å3_per_atom": 25.22, "magnetic_order": "none", "formation_energy_with_spin_orbit_eV_per_atom": -1.544, "band_gap_with_spin_orbit_eV": 0.61, "least_direct_gap_with_spin_orbit_eV": 1.52, "dimensions_of_bonding": 2, "is_polar": false, "nearest_neighbours_Å": {"Hf–Se": 2.67}, "neighbours": {"Hf": "6 Se at 2.67 Å [HfSe₆ octahedron]", "Se": "3 Hf at 2.67 Å"}, "shortest_distances_of_other_pairs_Å": {"Hf–Hf": 3.75}, "lowest_mixture_of_other_formulas": [{"formula": "Hf2Se3", "space_group": "Cc", "share_of_atoms": 0.556, "formation_energy_eV_per_atom": -1.461, "structure_is_from": "the Materials Project"}, {"formula": "HfSe3", "space_group": "P2_1/m", "share_of_atoms": 0.444, "formation_energy_eV_per_atom": -1.173, "structure_is_from": "the Materials Project"}], "energy_above_that_mixture_meV_per_atom": -212}, "measured": ["Measured: band gap 1.13 eV.", "Measured: band gap 1.0 eV (295 K, scanning tunnelling spectroscopy).", "Measured: density 7.46 g/cm³.", "Measured: smallest direct gap 2.02 eV (1T, reflectivity)."], "notes_on_the_results": {"notes": ["Through its 6 Se, Hf shares edges with 6 Hf.", "The strongest bonds, judged by their lengths, form layers, and the shortest contact between those is Se–Se at 3.77 Å.", "The relaxed crystal is itself among the listed phases, one from the Materials Project, and the Materials Project or the COD lists a sample in its space group.", "No moments survive from a start with parallel spins.", "The band gap is indirect, from Γ to L. The least direct gap lies at Γ.", "At its size, the gap in r²SCAN+rVV10 is typically 20 to 40% too narrow, by our tests, and can be under half the real one."]}, "run_times": {"relaxation_and_ground_state": ["r²SCAN+rVV10 single point, 3 runs (3 atoms): from 4 s (196 k-points) to 5 s (600 k-points) on 4 vCPUs, summing to 14 s.", "r²SCAN+rVV10 relaxation, 2 runs (3 atoms): 11 s (288 k-points, 7 steps) and 17 s (600 k-points, 3 steps) on 4 vCPUs (Intel Xeon).", "r²SCAN+rVV10 single point with band energies, 3 runs (3 atoms, 320 k-points): from 6 s (bands at 30 k-points) to 12 s (bands at 207 k-points) on 4 vCPUs, summing to 26 s.", "r²SCAN+rVV10+SOC single point with band energies (3 atoms, 196 k-points, bands at 10 k-points): 5 s on 4 vCPUs (AMD EPYC).", "r²SCAN+rVV10+SOC single point with band energies (3 atoms, 196 k-points, with a search for the band edges over many further k-points): 3 s on 16 vCPUs (AMD EPYC).", "Together these used 5.7 vCPU-minutes."]}}